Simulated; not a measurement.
{"material": "amorphous Al₃O₃N", "defect": "holes trapped by the film itself, singly and as a closed-shell pair", "method": "These results are calculated by density functional theory, in the hybrid HSE06 unless a key names another functional. The film is modelled by 6 periodic cells, with no surface, which were chosen from 12 for a low energy and a wide gap. First the learned potential PET-MAD-S 1.6 quenched them from the melt at about 60 K/ps, with springs to keep hot anions from pairing. r²SCAN then aged each by keeping whichever of over 100 local disturbances lowered it, and r²SCAN+rVV10 relaxed it to zero stress. Plain r²SCAN then relaxed its atoms once more. Each site is one cell, with the deepest trap that was found in it at each charge. A pair can lie elsewhere than a single carrier, or switch several bonds, so U needn't be one trap's. Our plane-wave PAW DFT code relaxed each charge at fixed volume and spin, first in r²SCAN (500 eV) from distorted starts and from the neighbouring charges' structures, and then in HSE06 (450 eV) from the best of those, at the k-point (¼, ¼, ¼), with Γ too for the band edges. Spin–orbit coupling and zero-point motion are left out. Charged cells have Kumagai and Oba's correction, and vertical levels that of Gake et al., both in our own code, with the film's dielectric constants from perturbation theory in r²SCAN, at Γ in one to three of its cells.", "known_error": "In our tests, mostly on vacancies, H and main-group guests in oxides and nitrides, a site's thermodynamic level in HSE06 moved by 0.05 eV in VASP at the same structures (root mean square), by 0.2 in a cell four times as large, and by 0.2 with 60% more starts, which moved a mean of six sites by 0.1. Most hardly moved, and a few by 1 eV or more. Those starts moved HSE06's vertical levels by 0.4 eV, and formation energies in both HSE06 and r²SCAN by 0.2, apart from two sites in Si₃N₄. Where we compared them, HSE06's gaps of such cells lay from about 1.5 eV under measured ones (SiO₂ and AlN) to about 1 over (Nb₂O₅), so whether a level near an edge is in a real film's gap isn't settled.", "check_against_measurements": "We found no measured level of an identified defect in an amorphous nitride. In HSE06, eleven vertical levels in amorphous oxides were 0.9 eV from measured absorption, photoemission and detrapping energies (root mean square), which misses our bar of 0.6, though an absorption also has the attraction that these leave out. The error in a change was 1.2 eV, against 2.1 for predicting none. HSE06's thermodynamic levels in two silicate glasses failed against redox potentials in melts: under 80% of pairs were in order, and changes were worse than predicting none. A melt compensates each charge and these cells don't, and the errors follow the defect's charge, by about 1 eV for each unit.", "definitions": "A level is the Fermi level at which two relaxed charges are equal in energy, whatever barrier lies between them. A vertical level keeps the atoms of its first charge, and has no attraction between electron and hole. Each method's edges are its own highest filled and lowest empty levels of the same cell with nothing added. They can be tail states, and they and the film's own traps can lie on the miscoordinated atoms that a fast quench leaves. U is the level at which a charge gains an electron less that at which it loses one. A carrier counts as spread if under about half of it lies in a sphere of 15 atoms' volume. So small a cell can't hold a shallow, hydrogen-like state. A state with no unpaired electron is spin-restricted. Each method has its own state of each charge, which is the lowest that it found, except that one with a spread carrier has to be 0.7 eV lower to count. Charges that weren't tried can be lower, as the film itself can trap further carriers. A bond is any contact within 0.45 Å of the covalent radii's sum that no third atom bridges at over 80°. An atom's spin or share is that in its Voronoi cell.", "charges_tried": ["+2", "+1", "0"], "site": "1 of 6", "the_host_cells_atoms_by_number_of_bonds_in_r2scan": {"Al": {"4": 28, "5": 18, "6": 2}, "N": {"4": 16}, "O": {"3": 42, "4": 6}}, "structure_before_relaxing_made_from_the_r2scan_host": {"lattice_angstrom": [[10.774, 0.157, -0.122], [0.156, 10.521, -0.106], [-0.125, -0.107, 10.393]], "positions_angstrom": {"Al1": [5.99, 8.97, 6.45], "Al2": [10.01, 6.45, 3.83], "Al3": [9.03, 1.43, 5.79], "Al4": [8.91, 4.78, 9.29], "Al5": [5.64, 1.36, 5.29], "Al6": [7.68, 0.82, 0.96], "Al7": [2.91, 2.69, 2.61], "Al8": [1.27, 5.14, 8.08], "Al9": [4.89, 2.21, 9.53], "Al10": [9.44, 9.03, 2.05], "Al11": [3.37, 8.53, 4.75], "Al12": [6.07, 7.65, 3.89], "Al13": [5.68, 3.26, 1.41], "Al14": [7.52, 6.14, 5.97], "Al15": [10.36, 1.23, 1.78], "Al16": [0.39, 3.53, 4.42], "Al17": [7.42, 10.26, 3.69], "Al18": [6.94, 5.5, 3.08], "Al19": [7.24, 8.26, 1.04], "Al20": [1.81, 1.63, 10.02], "Al21": [9.11, 9.63, 8.13], "Al22": [4.69, 8.65, 9.72], "Al23": [5.06, 0.33, 1.96], "Al24": [8.85, 3.89, 2.1], "Al25": [1.78, 0.96, 4.71], "Al26": [5.54, 5.31, 9.24], "Al27": [4.84, 6.03, 6.11], "Al28": [10.25, 7.15, 7.22], "Al29": [6.33, 3.28, 6.9], "Al30": [2.38, 6.76, 10.2], "Al31": [2.74, 8.06, 7.6], "Al32": [7.39, 7.44, 8.73], "Al33": [1.24, 9.18, -0.06], "Al34": [1.91, 7.12, 2.56], "Al35": [1.87, 6.08, 5.5], "Al36": [10.3, 6.59, 0.78], "Al37": [6.49, 0.01, 8.87], "Al38": [3.19, 3.37, 5.77], "Al39": [1.0, 2.23, 6.86], "Al40": [0.38, 3.56, 1.07], "Al41": [0.56, 10.11, 7.22], "Al42": [9.68, 1.63, 9.02], "Al43": [9.36, 4.03, 6.96], "Al44": [2.33, 10.33, 2.22], "Al45": [8.98, 8.81, 5.14], "Al46": [3.57, 0.42, 7.5], "Al47": [3.39, 4.56, 0.68], "Al48": [4.64, 7.42, 1.71], "N49": [1.4, 6.79, 7.15], "N50": [10.15, 3.0, 5.73], "N51": [7.06, 8.84, 4.82], "N52": [2.11, 2.83, 4.29], "N53": [2.14, 3.19, 0.93], "N54": [9.74, 4.83, 0.56], "N55": [3.16, 6.29, 1.48], "N56": [6.66, 8.75, 9.76], "N57": [10.15, 5.36, 7.97], "N58": [4.9, 3.92, 10.24], "N59": [5.91, 1.47, 0.71], "N60": [2.81, 8.33, 9.42], "N61": [6.42, 7.02, 2.15], "N62": [4.21, 7.85, 6.32], "N63": [7.74, 9.84, 1.96], "N64": [6.2, 5.98, 4.72], "O65": [4.31, 3.71, 2.37], "O66": [7.42, 9.76, 7.37], "O67": [1.89, 8.7, 1.81], "O68": [4.75, -0.51, 8.6], "O69": [4.79, 9.22, 1.15], "O70": [10.84, 9.83, 8.81], "O71": [1.8, 3.84, 6.99], "O72": [7.35, 5.7, 9.3], "O73": [8.72, 5.33, 3.31], "O74": [2.31, 5.14, 9.49], "O75": [9.72, 8.23, 3.62], "O76": [10.38, 10.09, 1.11], "O77": [4.94, 2.91, 5.73], "O78": [0.61, 7.18, 10.34], "O79": [9.13, 6.86, 5.64], "O80": [7.71, 4.49, 6.58], "O81": [4.86, 6.79, 9.92], "O82": [5.05, 10.56, 6.09], "O83": [8.79, 0.1, 4.65], "O84": [4.45, 8.07, 3.44], "O85": [2.8, 10.04, 4.12], "O86": [5.85, 0.78, 3.61], "O87": [10.16, 8.96, 6.5], "O88": [1.85, 0.24, 0.53], "O89": [3.33, 1.58, 9.03], "O90": [7.06, 4.02, 2.12], "O91": [2.33, 9.75, 7.17], "O92": [3.51, 1.04, 2.34], "O93": [2.07, 7.37, 4.32], "O94": [0.46, 5.27, 4.8], "O95": [2.72, 1.62, 6.4], "O96": [0.7, 1.71, 8.53], "O97": [9.4, 0.74, 7.43], "O98": [7.26, 1.95, 5.84], "O99": [10.54, 3.45, 2.64], "O100": [5.31, 4.86, 7.5], "O101": [0.86, 0.83, 3.06], "O102": [0.33, 6.33, 2.46], "O103": [8.96, 7.67, 1.02], "O104": [6.68, 7.24, 7.11], "O105": [3.39, 5.18, 5.51], "O106": [10.62, 2.14, 0.23], "O107": [0.5, 0.65, 5.9], "O108": [8.19, 0.52, 9.65], "O109": [8.87, 3.16, 8.53], "O110": [6.04, 1.97, 8.24], "O111": [8.69, 1.96, 1.89], "O112": [9.06, 7.84, 8.43]}}, "gap_in_hse06_ev": 4.67, "gap_in_r2scan_ev": 3.72, "levels": [{"charges": "+2/+1", "above_valence_edge_in_hse06_ev": 1.53, "below_conduction_edge_in_hse06_ev": 3.14, "above_valence_edge_in_r2scan_ev": 0.56}, {"charges": "+1/0", "above_valence_edge_in_hse06_ev": 1.35, "below_conduction_edge_in_hse06_ev": 3.32, "above_valence_edge_in_r2scan_ev": 0.68}, {"charges": "+2/0", "above_valence_edge_in_hse06_ev": 1.44, "below_conduction_edge_in_hse06_ev": 3.23, "above_valence_edge_in_r2scan_ev": 0.62}], "vertical_levels": [{"from_charge": "+1", "to_charge": "0", "above_valence_edge_in_hse06_ev": 3.07, "below_conduction_edge_in_hse06_ev": 1.59}], "u_by_charge_in_hse06_ev": {"+1": -0.18}, "states_in_hse06": [{"charge": "+2", "unpaired_electrons": 0, "carriers": "bound", "lowest_of_the_charges_tried_at_fermi_levels": "below 1.44 eV", "correction_included_in_hse06_ev": 0.66, "new_bonds_between_anions": ["N56–O81 at 1.50 Å"], "trapped_pairs": [{"what": "two holes, in a new bond", "mainly_on": [{"atom": "N56", "bonds": "O at 1.50, Al at 1.84, Al at 1.90, Al at 1.93 Å"}, {"atom": "O81", "bonds": "N at 1.50, Al at 1.83, Al at 2.21 Å"}]}], "other_minima": [{"uncorrected_energy_over_this_in_hse06_ev": 0.12, "unpaired_electrons": 0}], "unpaired_electrons_tried_in_either_method": [0], "starts": {"HSE06": 2, "r²SCAN": 10}, "largest_force_ev_per_angstrom": 0.027, "relaxed_positions_of_atoms_that_moved_over_0.15_angstrom": {"Al22": [4.65, 8.99, 9.79], "Al26": [5.64, 5.17, 9.24], "Al32": [7.44, 7.21, 8.63], "Al33": [0.92, 9.29, 0.18], "Al37": [6.59, 0.53, 8.44], "N56": [6.23, 7.89, 9.84], "N59": [5.85, 1.59, 0.83], "N60": [3.12, 8.18, 9.33], "O66": [7.36, 9.62, 7.54], "O68": [4.97, -0.15, 8.9], "O70": [10.73, 9.9, 8.9], "O72": [7.43, 5.51, 9.19], "O81": [5.33, 6.73, 10.16], "O82": [5.16, 10.6, 6.31], "O96": [0.7, 1.56, 8.48], "O108": [8.03, 0.59, 9.63], "O110": [6.03, 2.22, 8.27]}}, {"charge": "+1", "unpaired_electrons": 1, "carriers": "bound", "correction_included_in_hse06_ev": 0.18, "atoms_with_most_spin": [{"atom": "N60", "spin": 0.76, "bonds": "Al at 1.82, Al at 1.84, Al at 1.89 Å"}, {"atom": "O81", "spin": 0.16, "bonds": "Al at 1.79, Al at 1.92, Al at 2.12 Å"}], "other_minima": [{"uncorrected_energy_over_this_in_hse06_ev": 0.24, "unpaired_electrons": 1}], "unpaired_electrons_tried_in_either_method": [1], "starts": {"HSE06": 6, "r²SCAN": 8}, "largest_force_ev_per_angstrom": 0.01, "relaxed_positions_of_atoms_that_moved_over_0.15_angstrom": {"Al15": [10.33, 1.38, 1.87], "Al22": [4.87, 8.71, 9.73], "Al31": [2.81, 8.0, 7.46], "Al33": [0.8, 9.31, 0.22], "N60": [3.15, 8.07, 9.27], "O70": [10.73, 9.87, 8.9], "O76": [10.29, 10.19, 1.19], "O78": [0.56, 7.33, 10.35], "O91": [2.32, 9.72, 7.36]}}, {"charge": "0", "unpaired_electrons": 0, "lowest_of_the_charges_tried_at_fermi_levels": "above 1.44 eV", "unpaired_electrons_tried_in_either_method": [0], "starts": {"HSE06": 2, "r²SCAN": 3}, "largest_force_ev_per_angstrom": 0.01}]}